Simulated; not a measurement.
{"material": "TiCr₂ on CdSe(10-10)", "family": "metallic compounds on III–V and II–VI semiconductors", "design": {"semiconductor": "CdSe", "face": "(10-10)", "contact": "TiCr2"}, "name": "TiCr₂ on CdSe(10-10)", "semiconductor": "CdSe", "semiconductor_face": "(10-10)", "contact": "TiCr2", "contact_structure": "relaxed from COD 1525361", "contact_space_group": "P6_3/mmc", "spin": "none, so any magnetic order is left out", "terminating_element": null, "segregated_element": null, "method": "Periodic cells of alternating semiconductor and contact, each with two interfaces and its own orientation of the contact, which takes the strain. The learned potential PET-MAD chose each cell's endings and arrangement. Our DFT code then relaxed all but the semiconductor's middle in r²SCAN (PAW, 480 eV). A barrier joins r²SCAN's Fermi level to the bulk's HSE06 band edges through the electrostatic potential in that middle, with spin–orbit coupling in the valence edge. It and the interface energy are means of the cell's two interfaces. The interface energy is against the bulk semiconductor and the strained contact, whose strain energy is the learned potential's, at the chemical potentials given, and against the pure element for any added atoms. A relaxation has settled once its forces are under 0.12 eV/Å and the next step promises under 0.03 eV, or once they are under 0.35 eV/Å and two steps have gained under 0.03 eV.", "check_against_measurements": {"summary": "This method failed its comparison with measurements on such contacts. Against 47 published barriers of cleanly laid contacts on III–V crystals, nearly all pure metals and two on an antimony-covered face, it was 0.30 eV off (root mean square), and 0.19 eV too low on average. The difference between two contacts on one crystal was 0.22 eV off, which is worse than the 0.17 eV of predicting none, though the difference between two semiconductors under one metal did beat that. These compounds, the ordered alloys and interface energies are unchecked. So these values are this method's, and aren't known to be a real contact's.", "properties": {}}, "notes": ["with one cell, the barrier is that of the arrangement found, and another search could give a different one", "every interface is clean and at 0 K; the search lets the outer 3 to 4 Å of each crystal mix, which for a reactive metal can take up most or all of the contact, as that may be only 11 Å thick", "the search is short and can miss the lowest arrangement, and the barriers have no image lowering or band bending", "the k-mesh is shifted to leave out the zone's centre, so states at a band's very edge aren't sampled; a negative barrier means that the Fermi level lies in the band, and its size is rough", "VASP supplied the band edges' small steps from the k-mesh to the true extrema, and the spin–orbit shift", "the comparison with measurements above has no II–VI crystal; in a separate one, electron barriers on ZnS, ZnTe and CdTe were nearly 0.4 eV too low"], "caution": "Some of these results are doubtful; see the notes after them.", "electron_barrier_eV": -0.16, "hole_barrier_eV": 1.58, "hse06_band_gap_eV": 1.41, "interface_energy_J_per_m2": 0.31, "values_are": "means over the cells", "cells_without_a_result": 0, "barrier_standard_error_eV": 0.35, "barrier_standard_error_is": "from the difference between a cell's two interfaces", "chemical_potentials_against_the_elements_eV": {"Cd": -0.76, "Se": -0.76, "Ti": -0.12, "Cr": -0.06}, "cells": [{"contact_face": "(0001)", "contact_strains_percent": [3.4, -2.7], "area_angstrom2": 61.6, "formula": "Cd25Cr39Se29Ti26", "electron_barrier_eV": -0.16, "hole_barrier_eV": 1.58, "interface_energy_J_per_m2": 0.31, "rough_electron_barriers_at_the_semiconductors_upper_and_lower_faces_from_the_field_in_its_middle_eV": [-0.51, 0.19], "depth_of_the_deepest_atom_whose_bonding_differs_from_the_bulks_angstrom": 3.7, "k_mesh": [4, 4, 1], "largest_force_eV_per_angstrom": 0.058, "relaxation_settled": true, "thickest_mixed_layer_angstrom": 0.6, "contact_atoms": 65, "contact_atoms_over_3.6_angstrom_from_the_semiconductors": 45, "structure_from_the_learned_potential": {"lattice_angstrom": [[4.346, 7.089, 0.0], [-4.346, 7.089, 0.0], [-1.195, 2.68, 38.868]], "species": ["Cr", "Cr", "Cr", "Cr", "Cr", "Cr", "Cr", "Cr", "Cr", "Ti", "Ti", "Ti", "Cr", "Cr", "Cr", "Ti", "Ti", "Ti", "Se", "Se", "Se", "Ti", "Se", "Cd", "Cd", "Se", "Cd", "Se", "Cd", "Se", "Cd", "Cd", "Se", "Cd", "Se", "Cd", "Se", "Cd", "Se", "Cd", "Se", "Cd", "Se", "Cd", "Se", "Cd", "Se", "Cd", "Se", "Cd", "Se", "Cd", "Se", "Cd", "Se", "Cd", "Se", "Cd", "Se", "Cd", "Se", "Cd", "Se", "Cd", "Cd", "Se", "Se", "Cd", "Cd", "Se", "Ti", "Se", "Se", "Se", "Ti", "Ti", "Ti", "Cr", "Cr", "Cr", "Ti", "Ti", "Ti", "Cr", "Cr", "Cr", "Cr", "Cr", "Cr", "Cr", "Cr", "Cr", "Ti", "Ti", "Ti", "Cr", "Cr", "Cr", "Ti", "Ti", "Ti", "Cr", "Cr", "Cr", "Cr", "Cr", "Cr", "Cr", "Cr", "Cr", "Ti", "Ti", "Ti", "Cr", "Cr", "Cr", "Ti", "Ti", "Ti"], "cartesian_positions_angstrom": [[1.935, 8.569, -15.939], [1.926, 10.89, -15.907], [1.925, 3.829, -15.897], [1.93, 6.167, -15.9], [-0.236, 2.637, -15.902], [-0.3, 12.067, -15.891], [-2.42, 8.472, -15.877], [-0.3, 7.344, -15.862], [-2.432, 6.163, -15.848], [4.077, 7.348, -14.544], [-0.35, 9.704, -14.513], [-0.238, 5.004, -14.501], [1.188, 7.626, -13.963], [1.222, 2.58, -13.865], [1.187, 11.917, -13.81], [-1.605, 2.663, -13.616], [2.568, 5.022, -13.513], [-1.834, 7.215, -13.372], [0.552, 6.118, -12.318], [0.121, 13.412, -12.282], [0.648, 9.848, -12.187], [-1.833, 9.607, -11.782], [0.028, 2.786, -11.661], [-1.823, 4.861, -11.15], [2.512, 8.023, -10.758], [-1.618, 7.617, -10.505], [2.507, 4.95, -10.466], [-2.247, 4.389, -8.446], [2.131, 7.176, -8.206], [2.129, 4.477, -7.945], [-2.254, 7.021, -7.931], [-0.167, 3.605, -6.931], [-0.062, 0.94, -6.857], [0.028, 10.635, -6.912], [-0.022, 7.982, -6.874], [0.0, 14.177, -4.391], [0.0, 11.513, -4.391], [0.0, 7.088, -4.391], [0.0, 4.424, -4.391], [-2.173, 10.633, -3.136], [-2.173, 7.968, -3.136], [2.173, 10.633, -3.136], [2.173, 7.968, -3.136], [-2.173, 7.088, -0.627], [-2.173, 4.424, -0.627], [2.173, 7.088, -0.627], [2.173, 4.424, -0.627], [0.0, 10.633, 0.627], [0.0, 7.968, 0.627], [0.0, 3.544, 0.627], [0.0, 0.879, 0.627], [0.0, 7.088, 3.136], [0.0, 4.424, 3.136], [0.0, 14.177, 3.136], [0.0, 11.513, 3.136], [2.173, 10.633, 4.391], [2.173, 7.968, 4.391], [-2.173, 10.633, 4.391], [-2.173, 7.968, 4.391], [2.142, 7.058, 6.867], [2.33, 4.396, 6.933], [-2.246, 7.18, 6.891], [-2.066, 4.471, 6.86], [0.119, 3.65, 8.074], [0.17, 10.504, 8.24], [-0.037, 7.863, 8.239], [-0.14, 0.964, 8.287], [0.795, 12.735, 9.697], [-0.08, 6.946, 10.713], [0.175, 4.028, 10.903], [-0.718, 1.603, 10.947], [-2.666, 7.844, 11.407], [1.377, 9.866, 11.478], [2.984, 6.255, 11.499], [-2.957, 5.329, 12.725], [1.425, 2.93, 12.854], [1.443, 7.688, 12.973], [-0.035, 5.309, 13.054], [-0.044, 0.576, 13.105], [-0.092, 10.032, 13.325], [-1.409, 7.643, 13.689], [-1.415, 2.942, 13.7], [2.907, 5.266, 13.817], [-1.461, 5.312, 15.088], [-3.6, 6.461, 15.118], [0.713, 4.097, 15.137], [0.744, 11.242, 15.155], [0.732, 6.482, 15.169], [0.714, 1.764, 15.169], [2.88, 7.661, 15.205], [-1.513, 9.999, 15.207], [0.729, 8.824, 15.212], [-1.442, 2.95, 16.628], [-1.446, 7.643, 16.632], [2.901, 5.29, 16.663], [-0.015, 5.297, 17.084], [-0.013, 10.022, 17.109], [-0.013, 0.57, 17.104], [1.42, 2.93, 17.587], [1.426, 7.658, 17.597], [-2.914, 5.3, 17.564], [-0.762, 4.093, 19.058], [-0.769, 8.81, 19.065], [3.584, 6.453, 19.065], [1.456, 10.029, 19.058], [-2.898, 7.657, 19.062], [1.449, 5.295, 19.07], [-0.759, 1.78, 19.07], [-0.765, 6.501, 19.06], [-0.76, 11.226, 19.066], [1.421, 2.928, 20.557], [1.422, 7.66, 20.539], [-2.922, 5.3, 20.545], [-0.009, 5.298, 21.02], [-0.019, 10.014, 21.012], [-0.016, 0.575, 21.03], [-1.442, 2.931, 21.476], [-1.444, 7.669, 21.49], [2.892, 5.292, 21.478]]}, "structure_relaxed_in_r2scan": {"lattice_angstrom": [[4.346, 7.089, 0.0], [-4.346, 7.089, 0.0], [-1.137, 2.68, 38.861]], "species": ["Cr", "Cr", "Cr", "Cr", "Cr", "Cr", "Cr", "Cr", "Cr", "Ti", "Ti", "Ti", "Cr", "Cr", "Cr", "Ti", "Ti", "Ti", "Se", "Se", "Se", "Ti", "Se", "Cd", "Cd", "Se", "Cd", "Se", "Cd", "Se", "Cd", "Cd", "Se", "Cd", "Se", "Cd", "Se", "Cd", "Se", "Cd", "Se", "Cd", "Se", "Cd", "Se", "Cd", "Se", "Cd", "Se", "Cd", "Se", "Cd", "Se", "Cd", "Se", "Cd", "Se", "Cd", "Se", "Cd", "Se", "Cd", "Se", "Cd", "Cd", "Se", "Se", "Cd", "Cd", "Se", "Ti", "Se", "Se", "Se", "Ti", "Ti", "Ti", "Cr", "Cr", "Cr", "Ti", "Ti", "Ti", "Cr", "Cr", "Cr", "Cr", "Cr", "Cr", "Cr", "Cr", "Cr", "Ti", "Ti", "Ti", "Cr", "Cr", "Cr", "Ti", "Ti", "Ti", "Cr", "Cr", "Cr", "Cr", "Cr", "Cr", "Cr", "Cr", "Cr", "Ti", "Ti", "Ti", "Cr", "Cr", "Cr", "Ti", "Ti", "Ti"], "cartesian_positions_angstrom": [[1.931, 8.564, -15.922], [1.912, 10.883, -15.906], [1.885, 3.842, -15.886], [1.902, 6.17, -15.896], [-0.294, 2.646, -15.911], [-0.317, 12.083, -15.899], [-2.455, 8.484, -15.873], [-0.321, 7.344, -15.857], [-2.46, 6.17, -15.857], [4.072, 7.333, -14.552], [-0.358, 9.711, -14.539], [-0.277, 5.021, -14.502], [1.167, 7.608, -13.959], [1.251, 2.577, -13.869], [1.182, 11.929, -13.861], [-1.629, 2.665, -13.628], [2.587, 5.007, -13.555], [-1.83, 7.275, -13.424], [0.601, 6.073, -12.314], [0.171, 13.444, -12.287], [0.637, 9.875, -12.2], [-1.834, 9.623, -11.757], [0.014, 2.763, -11.643], [-1.79, 4.88, -11.214], [2.502, 8.012, -10.787], [-1.572, 7.592, -10.501], [2.51, 4.987, -10.419], [-2.22, 4.402, -8.432], [2.124, 7.179, -8.224], [2.146, 4.491, -7.863], [-2.235, 7.03, -7.944], [-0.154, 3.582, -6.94], [-0.054, 0.926, -6.861], [0.066, 10.636, -6.921], [-0.009, 7.987, -6.861], [0.0, 14.177, -4.391], [0.0, 11.513, -4.391], [0.0, 7.088, -4.391], [0.0, 4.424, -4.391], [-2.173, 10.633, -3.136], [-2.173, 7.968, -3.136], [2.173, 10.633, -3.136], [2.173, 7.968, -3.136], [-2.173, 7.088, -0.627], [-2.173, 4.424, -0.627], [2.173, 7.088, -0.627], [2.173, 4.424, -0.627], [0.0, 10.633, 0.627], [0.0, 7.968, 0.627], [0.0, 3.544, 0.627], [0.0, 0.879, 0.627], [0.0, 7.088, 3.136], [0.0, 4.424, 3.136], [0.0, 14.177, 3.136], [0.0, 11.513, 3.136], [2.173, 10.633, 4.391], [2.173, 7.968, 4.391], [-2.173, 10.633, 4.391], [-2.173, 7.968, 4.391], [2.117, 7.068, 6.887], [2.312, 4.401, 6.912], [-2.278, 7.142, 6.898], [-2.107, 4.448, 6.846], [0.089, 3.615, 8.037], [0.113, 10.477, 8.268], [-0.074, 7.832, 8.255], [-0.156, 0.949, 8.273], [0.811, 12.695, 9.686], [-0.108, 6.858, 10.761], [0.297, 4.001, 10.783], [-0.765, 1.603, 10.97], [-2.662, 7.83, 11.391], [1.423, 9.904, 11.517], [2.993, 6.225, 11.52], [-3.018, 5.31, 12.803], [1.355, 2.922, 12.846], [1.445, 7.681, 12.994], [-0.025, 5.27, 13.086], [-0.062, 0.596, 13.106], [-0.071, 10.013, 13.399], [-1.448, 7.634, 13.694], [-1.424, 2.943, 13.759], [2.908, 5.321, 13.869], [-1.478, 5.313, 15.082], [-3.618, 6.498, 15.139], [0.724, 4.117, 15.132], [0.732, 11.257, 15.176], [0.733, 6.498, 15.176], [0.724, 1.79, 15.152], [2.876, 7.675, 15.221], [-1.513, 10.023, 15.207], [0.732, 8.843, 15.202], [-1.438, 2.966, 16.635], [-1.45, 7.656, 16.629], [2.896, 5.324, 16.674], [-0.012, 5.317, 17.075], [-0.008, 10.038, 17.119], [0.002, 0.595, 17.104], [1.43, 2.957, 17.588], [1.434, 7.675, 17.607], [-2.905, 5.315, 17.58], [-0.745, 4.112, 19.056], [-0.755, 8.824, 19.068], [3.601, 6.468, 19.075], [1.47, 10.037, 19.06], [-2.883, 7.671, 19.06], [1.461, 5.308, 19.076], [-0.741, 1.792, 19.059], [-0.749, 6.508, 19.058], [-0.754, 11.234, 19.072], [1.441, 2.941, 20.548], [1.446, 7.669, 20.535], [-2.908, 5.303, 20.532], [0.002, 5.306, 21.04], [0.004, 10.022, 21.016], [0.003, 0.578, 21.027], [-1.434, 2.934, 21.474], [-1.437, 7.681, 21.486], [2.896, 5.296, 21.484]]}}], "notes_on_the_results": {"notes": ["in cell 1 the two interfaces together are rich in the semiconductor's anions, as the search could choose among a face's endings and add atoms; a real contact with fewer to draw on could have another barrier", "the chemical potentials given are in the middle of the range that the two crystals allow; the search could add or remove atoms at those, as if from a reservoir, and the interface energy includes what that gained; had the two crystals been their only source, with pure elements left over, the same cells would give about 0.8 J/m², or less if those elements reacted in turn", "at electron barriers under 0.16 eV the Fermi level is inside r²SCAN's own conduction band, whose electrons may hold the barrier up", "the calculated gap is 0.2 to 0.4 eV narrower than the measured one"]}, "run_times": ["structure search with the learned potential PET-MAD (119 atoms): 813 s on 16 vCPUs (AMD EPYC).", "r²SCAN relaxation in our DFT code (119 atoms): 301 s on 16 vCPUs (Intel Xeon).", "r²SCAN single point in our DFT code (119 atoms): 1,613 s on 16 vCPUs (Intel Xeon)."]}